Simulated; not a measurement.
{"formula": "PdCrIrO6", "space_group": "P-31c", "property": "magnetocrystalline anisotropy and orbital moments", "method": {"name": "r²SCAN with spin–orbit coupling, by second variation with a local stand-in for r²SCAN's exchange–correlation kernel in the spins' response", "program": "dft", "known_error": "On 20 ferromagnetic metals in our tests, given their measured structures and orders, it had the measured easy direction for 15 and the anisotropy constant within a factor of two for 10, but another order can reverse its sign."}, "notes": ["The finest k-mesh has 2,560 points, with 108 empty bands and a smearing of 0.1 eV.", "The remaining notes are on the crystal's structure and ground state.", "Without a U, r²SCAN can turn an insulating oxide or halide with moments into a metal.", "The magnetic orders were compared without spin–orbit coupling, which is strong on Ir, and can change which is lowest.", "r²SCAN can give a metal moments that are too large, or that the real one lacks, and can choose the wrong order."], "structure": {"cell": {"a": 4.942, "c": 8.699}, "sites": [["Pd", "2b", 0, 0, 0], ["Cr", "2c", "1/3", "2/3", 0.25], ["Ir", "2d", "2/3", "1/3", 0.25], ["O", "12i", -0.0064, 0.3481, 0.6273]], "relaxed_in": "r²SCAN", "starting_structure": "a calculated one from the Alexandria database"}, "values": {"anisotropy_constant_MJ_per_m3": null}, "ground_state": {"method": "r²SCAN", "program": "dft", "energy_above_hull_meV_per_atom": 80, "magnetic_order": "ferrimagnetic"}, "notes_on_the_results": {"notes": ["None of the figures below is given as a value, since it is an oxide or a halide that comes out as a metal, which is often false and then spoils the anisotropy.", "Spin–orbit coupling is added to the collinear state by second variation. In r²SCAN the spin moments within atomic spheres are Pd 0.11, Cr 1.88, Ir −0.49, O −0.11 μB. The net spin moment gives μ₀M = 0.13 T. The magnetic atoms are taken to be those of Cr.", "The easy axis comes out as c. Spins at right angles to it, along [1 −1 0], cost 10.39 meV per magnetic atom more, so K = 18.09 MJ/m³, to within about 1.11 from the k-points and their smearing.", "Orbital moments within atomic spheres, in second variation, with the spins along c and then along [1 −1 0], and positive where parallel to the atom's spin: Pd 0.012 and −0.011; Cr −0.048 and −0.071; Ir 0.045 and 0.086; O 0.006 and 0.009 μB."]}, "run_times": {"this_property": ["r²SCAN single point with force-theorem magnetic anisotropy, 2 runs (18 atoms, 320 k-points, spin-polarised): 42 s and 1.9 min (2,560-point k-mesh for the non-self-consistent bands) on 16 vCPUs (AMD EPYC).", "pymatgen, Ewald sums of magnetic dipoles: 1 s on 4 vCPUs (AMD EPYC).", "Together these used 42 vCPU-minutes."]}}